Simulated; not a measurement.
{"formula": "La2Ni4ZnSn3", "space_group": "P-4m2", "property": "Mössbauer parameters", "of": {"nucleus": "119Sn"}, "method": {"name": "r²SCAN", "program": "dft", "known_error": "In our tests its isomer shifts missed 27 measured ones by 0.12 mm/s on average, and its splittings were typically a quarter off, and too large for tin(II)."}, "notes": ["The parameters are for atoms at rest. Velocities are for the γ ray of 23.87 keV. The splitting has the sign of eQVzz, for the excited level's tabulated quadrupole moment Q of −132 mb (Stone, IAEA, INDC(NDS)-0833, 2021). A site's number counts its element's sites in the structure's order.", "The isomer shift is against CaSnO₃ or SnO₂, from the density at the nucleus by a straight line that is fitted to the measured shifts of 27 sites. How well it ranks similar crystals hasn't been tested.", "Spin–orbit coupling is left out, which can move the gradients at and beside Sn. In our tests it moved some heavy elements' by next to nothing, and Bi's in Bi₂Se₃ by over half."], "values": {"sites": {"Sn1": {"isomer_shift_mm_per_s": 1.7, "quadrupole_splitting_mm_per_s": 0.37, "Vzz_1e21_V_per_m2": -4.46, "asymmetry": 0, "Vzz_axis": "along c"}, "Sn2": {"isomer_shift_mm_per_s": 1.69, "quadrupole_splitting_mm_per_s": -0.1, "Vzz_1e21_V_per_m2": 1.23, "asymmetry": 0.2, "Vzz_axis": "along c (towards a neighbouring Ni)"}}, "mean_isomer_shift_mm_per_s": 1.7}, "structure": {"cell": {"a": 4.44, "c": 9.956}, "sites": [["La", "2g", 0, 0.5, 0.2447], ["Ni", "1a", 0, 0, 0], ["Ni", "1b", 0.5, 0.5, 0], ["Ni", "2g", 0, 0.5, 0.6188], ["Zn", "1c", 0.5, 0.5, 0.5], ["Sn", "1d", 0, 0, 0.5], ["Sn", "2g", 0, 0.5, 0.8729]], "relaxed_in": "r²SCAN", "starting_structure": "a calculated one from the Alexandria database"}, "ground_state": {"method": "r²SCAN", "program": "dft", "energy_above_hull_meV_per_atom": 26, "magnetic_order": "none"}, "notes_on_the_results": {"notes": ["By Löwdin's projections, Sn1's valence shell holds 1.44 s and 3.32 p electrons, of which the p orbital along the axis of Vzz holds 1.07 electrons, and the two across it 1.12 each on average; Sn2's valence shell holds 1.41 s and 3.14 p electrons, of which the p orbital along the axis of Vzz holds 1.03 electrons, and the two across it 1.05 each on average. These counts move charge from anions to cations, so they compare only between sites with like neighbours, and to about 0.03 electron. In our tests an imbalance of under 0.2 electron followed the gradient poorly. In a few test crystals an s electron was worth about +3.6 mm/s of shift, and a p electron −0.4."]}, "run_times": {"this_property": ["r²SCAN single point with electric field gradients (10 atoms, 2,028 k-points): 49 s on 16 vCPUs (AMD EPYC).", "r²SCAN single point with electric field gradients (10 atoms, 968 k-points): 83 s on 4 vCPUs (AMD EPYC).", "r²SCAN single point (10 atoms, 432 k-points): 65 s on 4 vCPUs (AMD EPYC).", "Together these used 23 vCPU-minutes."]}}